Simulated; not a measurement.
{"property": "formation energy and charge levels of a defect in a 2D semiconductor or insulator", "host": "monolayer SnSe (puckered)", "formula": "SnSe", "defect": "Se on a site of Sn", "symbol": "Se_Sn", "series": ["Atoms on a site of Sn, in monolayer SnSe, with what is put in changing", "Monolayers with Se on the site of a cation, with the host changing"], "method": "Plane-wave PAW DFT in our DFT code, on a free-standing monolayer that repeats only in its plane, with no symmetry and no vibrations. r²SCAN+rVV10 made 85 rough relaxations in a cell of 48 sites at one k-point, from different sites, remade bonds, random moves and net spins, and from the lowest neutral shapes among 120 relaxations in the learned potential PET-MAD and in another. r²SCAN+rVV10 relaxed the lowest few at each charge in the main cell of 100 sites at Γ, and HSE06, which has no dispersion here, relaxed the lowest few of those, and each charge's shape at the next. r²SCAN+rVV10 also tried HSE06's lowest. rev-vdW-DF2 relaxed only r²SCAN+rVV10's lowest, or failing that HSE06's. Each of these three functionals has its own lattice, which is held. Forces were brought under 0.025 eV/Å. The charges from −2 to +2 were tried. The screened hybrid is a single point on HSE06's structure. It is r²SCAN with a share of exact exchange that follows the sheet's calculated screening, from 7% at short range to 100% at long range. Spin–orbit coupling is only in the values that name it, which are single points with any moment along the normal. Each listed charge's lowest state in the main cell was tested by our DFT code's search for lower electronic states. A charged cell is corrected to a lone defect by our own form of the dielectric-slab correction (after Komsa and others, Phys. Rev. X 4, 031044), with r²SCAN+rVV10's static polarisabilities and the far atoms' potentials.", "lab_check_and_known_error": "This kind missed its lab check for levels, sites and ionisation energies, and passed it for the type of doping. The levels were measured by tunnelling in Mo and W dichalcogenides on substrates, while these sheets are free, and are themselves uncertain by 0.1 to 0.35 eV. With spin–orbit shifts added, HSE06's one-electron levels missed 21 measured depths by 0.30 eV on average (14% of the gap, against a mark of 10%), mostly by being shallower, and ordered 87% of clearly different pairs rightly. Its charge transition levels missed 12 by 0.29 eV (15%), the screened hybrid's by 0.27 (14%), and both ordered only 55% rightly. HSE06 had the measured type of doping in 24 of 26 cases, and the site, shape or spin in 10 of 14, some of them measured on thicker crystals, and two hosts' ionisation energies missed by 3% on average. Before doubtful measurements were set aside those were 25 of 29, 10 of 15 and, for three hosts, 6%. No formation energy was checked against a measurement. In r²SCAN+rVV10, and mostly in Mo and W dichalcogenides, a cell about twice as large moved formation energies and levels by 0.02 eV on average (under 1% of the mean energy or gap), though a shallow carrier's can move by 0.2. In that functional VASP repeated 49 formation energies to 0.02 eV on average (0.7% of their mean size), and 99 levels to under 0.01 eV (0.3% of the gap). In 59 cases from across this kind, a search with three times the starts found an HSE06 state that was over 0.1 eV lower (4% of a typical gap) at 10 of 195 charges, by up to 0.85 eV, though at none in a Mo or W dichalcogenide.", "definitions": "A defect counts as named while its guests stay near their sites and no other atom leaves its own by most of a bond. Other defects of the same atoms, such as swaps, weren't searched in full. Charge transition levels are thermodynamic, between the lowest shapes and spins found at each charge, and include the weakly screened energy of charging a sheet in vacuum. Of the band gaps, only the screened hybrid's and G₀W₀'s have that energy too, so a level just beyond another method's edge (a negative depth) can be inside a free sheet's gap. The screened hybrid's depths can be a few tenths of an eV too large, as its gap is mostly wider than G₀W₀'s and lacks spin–orbit coupling. A substrate or a dielectric would narrow the gap, and make donors and acceptors shallower. A carrier spreads over the cell if its mean weight on the outer half of the atoms is over 60% of that on all. A charge that is only such a carrier isn't counted, and a method that doesn't hold a charge has no value for its levels. A defect that is positive at mid-gap acts as a donor, and one that is negative as an acceptor, while a neutral one may still be a deep trap. There two charges are given where a level lies within 0.1 eV, and a neutral defect's spread carrier counts as given up. The screening length is 2π times the in-plane polarisability. One-electron levels are Kohn–Sham eigenvalues above that method's valence band, aligned by the far atoms with no charge correction. They're among the ten bands on either side of the last filled one, less those that spread over the cell. Without spin or spin–orbit coupling each holds two electrons. HSE06's solid reservoirs have r²SCAN+rVV10's cells, which are scaled to its own minimum unless they hold layers, chains or molecules. In a limit that is rich in one of the host's elements, the monolayer sets the other's, and no further compound is considered. A method in which the monolayer is unstable against its elements has no such limits. Heights count from the bent sheet, and nearest atoms are in Å from the defect's middle, with z along the normal. Moments are Hirshfeld's. A small v is a vacancy.", "notes": ["In HSE06 and r²SCAN+rVV10 neutral Se_Sn is metastable, since the same atoms are lower as another defect, which is described at the end. No barrier between them was calculated, and no other neutral value is of that form.", "Se_Sn(+2) ended with another shape in rev-vdW-DF2 than it started with.", "Se_Sn(-2) fits the model of its charge poorly, so its correction is less sure."], "host_values": {"lattice_constants_Å": {"HSE06": [4.196, 4.51], "r²SCAN+rVV10": [4.168, 4.492], "rev-vdW-DF2": [4.267, 4.393]}, "bonds_in_HSE06_Å": {"Sn–Se": [2.69, 2.82]}, "band_gap_eV": {"HSE06": 1.6, "screened hybrid": 2.19, "r²SCAN+rVV10": 1.39, "rev-vdW-DF2": 1.01, "r²SCAN+rVV10 with spin–orbit coupling": 1.3, "G₀W₀ from r²SCAN, on HSE06's structure": 2.22}, "valence_band_from_the_vacuum_eV": {"HSE06": -4.77, "screened hybrid": -5.08, "r²SCAN+rVV10": -4.65, "rev-vdW-DF2": -4.53, "r²SCAN+rVV10 with spin–orbit coupling": -4.64}, "static_screening_length_in_r²SCAN+rVV10_Å": 116.7, "carriers_trapped_by_the_perfect_sheet": {"about": "In the same cells and methods, the sheet with no defect was searched for a pair of holes or of electrons that traps itself, from joined atoms and broken bonds, and in HSE06 for a single carrier, from a few distortions. A positive depth means that they are lower trapped than in the band, and a negative one that the state is metastable. No barrier to trapping was calculated, and none of this was checked against a measurement.", "states": [{"carriers": "two electrons", "structure_in_HSE06": "Of the host's atoms, these have drawn together: Se–Sn from 3.37 to 2.87 Å, Se–Sn from 3.37 to 2.95 Å and Sn–Sn from 4.20 to 3.13 Å. Of the host's atoms, these have drawn apart: Se–Sn from 2.82 to 3.43 Å (×2). The sheet bends by 0.4 Å across the cell.", "transition": "(0/-2)", "below_the_conduction_band_eV": {"HSE06": -0.22, "screened hybrid": 0.1, "r²SCAN+rVV10": -0.31}}]}, "formation_energy_eV_per_formula_unit": {"HSE06": -0.79, "r²SCAN+rVV10": -0.65, "rev-vdW-DF2": -0.69}}, "formation_energy_when_neutral_eV": {"caution": "Some of these results are doubtful; see the notes after them.", "from solid Se (P3_121) and α-Sn": {"HSE06": 1.52, "r²SCAN+rVV10": 1.68, "rev-vdW-DF2": 1.85}, "Sn-rich": {"HSE06": 2.31, "r²SCAN+rVV10": 2.33, "rev-vdW-DF2": 2.54}, "Se-rich": {"HSE06": 0.73, "r²SCAN+rVV10": 1.02, "rev-vdW-DF2": 1.17}, "notes_on_the_results": {"caution": ["At the charge 0 the same atoms were 0.5 eV lower as another defect, in HSE06, which isn't counted."]}}, "charge_with_the_Fermi_level_at_mid_gap": {"HSE06": "-2", "screened hybrid": "-2", "r²SCAN+rVV10": "-2", "rev-vdW-DF2": "-1 or -2"}, "charges_stable_within_the_gap": {"HSE06": [0, -2], "screened hybrid": [2, 0, -2]}, "charge_transition_levels": [{"transition": "(+2/+1)", "from_the_vacuum_eV": {"HSE06": -4.71, "screened hybrid": -4.83, "r²SCAN+rVV10": -4.9, "rev-vdW-DF2": -4.88, "r²SCAN+rVV10 with spin–orbit coupling": -4.9}, "above_the_valence_band_eV": {"HSE06": 0.06, "screened hybrid": 0.25, "r²SCAN+rVV10": -0.25, "rev-vdW-DF2": -0.34, "r²SCAN+rVV10 with spin–orbit coupling": -0.26}, "below_the_conduction_band_eV": {"HSE06": 1.54, "screened hybrid": 1.94, "r²SCAN+rVV10": 1.63, "rev-vdW-DF2": 1.35, "r²SCAN+rVV10 with spin–orbit coupling": 1.56}, "notes_on_the_results": {"caution": ["In HSE06 the charge +1 is never the lowest (negative U)."]}}, {"transition": "(+1/0)", "caution": "Some of these results are doubtful; see the notes after them.", "from_the_vacuum_eV": {"HSE06": -4.86, "screened hybrid": -4.92, "r²SCAN+rVV10": -4.74, "rev-vdW-DF2": -4.47, "r²SCAN+rVV10 with spin–orbit coupling": -4.75}, "above_the_valence_band_eV": {"HSE06": -0.09, "screened hybrid": 0.16, "r²SCAN+rVV10": -0.09, "rev-vdW-DF2": 0.06, "r²SCAN+rVV10 with spin–orbit coupling": -0.11}, "below_the_conduction_band_eV": {"HSE06": 1.69, "screened hybrid": 2.03, "r²SCAN+rVV10": 1.48, "rev-vdW-DF2": 0.95, "r²SCAN+rVV10 with spin–orbit coupling": 1.41}, "notes_on_the_results": {"caution": ["At the charge 0 the same atoms were 0.5 eV lower as another defect, in HSE06, which isn't counted. In HSE06 the charge +1 is never the lowest (negative U)."]}}, {"transition": "(0/-1)", "caution": "Some of these results are doubtful; see the notes after them.", "from_the_vacuum_eV": {"HSE06": -4.15, "screened hybrid": -4.16, "r²SCAN+rVV10": -4.38, "rev-vdW-DF2": -4.55, "r²SCAN+rVV10 with spin–orbit coupling": -4.38}, "above_the_valence_band_eV": {"HSE06": 0.62, "screened hybrid": 0.92, "r²SCAN+rVV10": 0.27, "rev-vdW-DF2": -0.01, "r²SCAN+rVV10 with spin–orbit coupling": 0.27}, "below_the_conduction_band_eV": {"HSE06": 0.98, "screened hybrid": 1.27, "r²SCAN+rVV10": 1.11, "rev-vdW-DF2": 1.02, "r²SCAN+rVV10 with spin–orbit coupling": 1.03}, "notes_on_the_results": {"caution": ["A carrier spreads over the cell at one of the two charges, so this value depends on the cell's size. In r²SCAN+rVV10 it moves by +0.20 eV from Γ to the zone's boundary. At the charge 0 the same atoms were 0.5 eV lower as another defect, in HSE06, which isn't counted. In HSE06 the charge -1 is never the lowest (negative U)."]}}, {"transition": "(-1/-2)", "caution": "Some of these results are doubtful; see the notes after them.", "from_the_vacuum_eV": {"HSE06": -4.22, "screened hybrid": -4.32, "r²SCAN+rVV10": -4.12, "rev-vdW-DF2": -4.02, "r²SCAN+rVV10 with spin–orbit coupling": -4.12}, "above_the_valence_band_eV": {"HSE06": 0.55, "screened hybrid": 0.76, "r²SCAN+rVV10": 0.54, "rev-vdW-DF2": 0.51, "r²SCAN+rVV10 with spin–orbit coupling": 0.53}, "below_the_conduction_band_eV": {"HSE06": 1.05, "screened hybrid": 1.43, "r²SCAN+rVV10": 0.85, "rev-vdW-DF2": 0.5, "r²SCAN+rVV10 with spin–orbit coupling": 0.77}, "notes_on_the_results": {"caution": ["A carrier spreads over the cell, so this is a shallow, band-like level whose depth is mostly set by the cell's size, above all in the screened hybrid. In r²SCAN+rVV10 it moves by -0.19 eV from Γ to the zone's boundary. At the charge -2 the same atoms were 0.6 eV lower as another defect, in r²SCAN+rVV10's rough search, though against the neutral state the counted one then gained most of that in the main cell. In HSE06 the charge -1 is never the lowest (negative U)."]}}, {"transition": "(+2/0)", "caution": "Some of these results are doubtful; see the notes after them.", "from_the_vacuum_eV": {"HSE06": -4.79, "screened hybrid": -4.87, "r²SCAN+rVV10": -4.82, "rev-vdW-DF2": -4.67, "r²SCAN+rVV10 with spin–orbit coupling": -4.83}, "above_the_valence_band_eV": {"HSE06": -0.01, "screened hybrid": 0.21, "r²SCAN+rVV10": -0.17, "rev-vdW-DF2": -0.14, "r²SCAN+rVV10 with spin–orbit coupling": -0.18}, "below_the_conduction_band_eV": {"HSE06": 1.61, "screened hybrid": 1.98, "r²SCAN+rVV10": 1.56, "rev-vdW-DF2": 1.15, "r²SCAN+rVV10 with spin–orbit coupling": 1.48}, "notes_on_the_results": {"caution": ["At the charge 0 the same atoms were 0.5 eV lower as another defect, in HSE06, which isn't counted."]}}, {"transition": "(0/-2)", "caution": "Some of these results are doubtful; see the notes after them.", "from_the_vacuum_eV": {"HSE06": -4.18, "screened hybrid": -4.24, "r²SCAN+rVV10": -4.25, "rev-vdW-DF2": -4.28, "r²SCAN+rVV10 with spin–orbit coupling": -4.25}, "above_the_valence_band_eV": {"HSE06": 0.59, "screened hybrid": 0.84, "r²SCAN+rVV10": 0.41, "rev-vdW-DF2": 0.25, "r²SCAN+rVV10 with spin–orbit coupling": 0.4}, "below_the_conduction_band_eV": {"HSE06": 1.01, "screened hybrid": 1.35, "r²SCAN+rVV10": 0.98, "rev-vdW-DF2": 0.76, "r²SCAN+rVV10 with spin–orbit coupling": 0.9}, "notes_on_the_results": {"caution": ["At the charge 0 the same atoms were 0.5 eV lower as another defect, in HSE06, which isn't counted. At the charge -2 the same atoms were 0.6 eV lower as another defect, in r²SCAN+rVV10's rough search, though against the neutral state the counted one then gained most of that in the main cell."]}}], "agreement_of_the_methods": "HSE06, r²SCAN+rVV10 and rev-vdW-DF2 agree on the sign of the formation energy from the elements, and span 0.33 eV, or 18% of the largest. HSE06, screened hybrid, r²SCAN+rVV10 and rev-vdW-DF2 agree on its charge at mid-gap, though a level lies close to there. From the vacuum, the 4 functionals' (+2/+1) levels span 0.19 eV, or 12% of HSE06's gap. From the vacuum, the 4 functionals' (+1/0) levels span 0.45 eV, or 28% of HSE06's gap. From the vacuum, the 4 functionals' (0/-1) levels span 0.40 eV, or 25% of HSE06's gap. From the vacuum, the 4 functionals' (-1/-2) levels span 0.30 eV, or 19% of HSE06's gap. From the vacuum, the 4 functionals' (+2/0) levels span 0.20 eV, or 13% of HSE06's gap. From the vacuum, the 4 functionals' (0/-2) levels span 0.10 eV, or 6% of HSE06's gap.", "states": [{"charge": 2, "method": "HSE06", "net_spin_μB": 0, "structure": "One Se lies 0.49 Å outwards and 1.06 Å sideways from a site of Se, with 2 Sn at 2.54 and 2.80 Å. From it, that site's other neighbours are 1 Sn at 3.12 Å. One Se lies 0.57 Å inwards and 0.41 Å sideways from a site of Sn, with 2 Se at 2.35 and 2.38 Å. Those two sites are 2.82 Å apart. The sheet bends by 0.2 Å across the cell.", "Bader_charges_e": ["Se -0.76", "Se -0.03"], "one_electron_levels_in_the_gap_eV": {"HSE06": ["1.24: empty, 59% on Se, 41% on Sn"], "r²SCAN+rVV10 with spin–orbit coupling": ["0.80 (×2): empty", "1.13 (×2): empty"]}, "charge_correction_eV": 1.72, "nearest_atoms": ["Se -1.44 -1.12 1.61", "Se 1.44 1.12 0.77", "Sn -0.69 -0.65 -1.05", "Se 1.51 2.02 -1.40", "Se 3.38 -0.25 0.98", "Sn -2.64 -3.16 0.69", "Sn -3.03 1.56 1.44", "Se -0.65 4.12 1.21", "Sn 1.43 -2.99 1.41", "Se 3.52 4.22 1.10", "Se -5.03 -0.29 1.08", "Sn 3.46 -0.86 -1.71", "Se -0.70 -4.87 1.04", "Se -2.79 -2.50 -1.75", "Se -2.77 1.89 -1.22", "Se 1.34 -2.61 -1.26"], "next_states_found": [{"higher_by_eV": {"HSE06": 0.41}, "net_spin_μB": 0, "structure": "One Se lies 0.51 Å inwards and 0.41 Å sideways from a site of Sn, with 2 Se at 2.30 and 2.35 Å. From it, that site's other neighbours are 1 Se at 3.25 Å. Of the host's atoms, these have drawn together: Se–Sn from 3.37 to 2.93 Å. The sheet bends by 0.2 Å across the cell."}]}, {"charge": 1, "method": "HSE06", "net_spin_μB": 1, "structure": "One Se lies 0.57 Å inwards and 0.38 Å sideways from a site of Sn, with 2 Se at 2.34 and 2.38 Å. From it, that site's other neighbours are 1 Se at 3.42 Å. Of the host's atoms, these have drawn together: Se–Sn from 3.37 to 2.74 Å.", "largest_moments_μB": ["Se 0.23", "Sn 0.23", "Se 0.17", "Se 0.06"], "Bader_charges_e": ["Se +0.00"], "one_electron_levels_in_the_gap_eV": {"HSE06": ["0.61: down, empty, 64% on Se, 36% on Sn"], "r²SCAN+rVV10 with spin–orbit coupling": ["0.18: empty", "1.05: empty", "1.09: empty"]}, "charge_correction_eV": 0.43, "nearest_atoms": ["Se 0.00 0.00 0.81", "Se 0.03 0.86 -1.37", "Se 1.92 -1.40 1.00", "Se -2.17 2.94 1.26", "Se -2.66 -2.02 1.54", "Se 2.02 3.07 1.12", "Sn -2.25 -1.89 -1.14", "Sn 1.94 -2.03 -1.67", "Sn -2.29 2.68 -1.38"]}, {"charge": 0, "method": "HSE06", "net_spin_μB": 0, "structure": "One Se lies 1.40 Å inwards and 0.60 Å sideways from a site of Sn, with 1 Se at 2.35 Å and 2 Sn at 2.80 Å. From it, that site's other neighbours are 2 Se at 3.66 and 3.71 Å. Of the host's atoms, these have drawn together: Se–Sn from 3.37 to 2.55 Å, Se–Sn from 3.37 to 2.86 Å, Se–Sn from 3.37 to 2.90 Å and Se–Sn from 3.37 to 2.92 Å. Of the host's atoms, these have drawn apart: Se–Sn from 2.82 to 3.57 Å. The sheet bends by 0.4 Å across the cell.", "Bader_charges_e": ["Se -0.42"], "one_electron_levels_in_the_gap_eV": {"HSE06": ["1.33: empty, 57% on Se, 43% on Sn"], "r²SCAN+rVV10 with spin–orbit coupling": ["0.87 (×2): empty"]}, "nearest_atoms": ["Se 0.30 0.01 -0.09", "Se -0.85 0.02 -2.14", "Sn 1.82 2.13 -1.11", "Sn 1.80 -1.98 -1.38", "Se -2.61 -2.12 0.76", "Se -2.37 2.45 0.91", "Se 1.88 2.69 1.51", "Se 2.55 -2.52 1.30", "Se 4.04 0.43 -1.24", "Sn -2.64 2.24 -1.75", "Sn -2.47 -2.33 -1.90", "Sn 4.16 -0.06 1.39"], "next_states_found": [{"higher_by_eV": {"HSE06": 0.05}, "net_spin_μB": 0, "structure": "One Se lies 0.95 Å outwards and 0.55 Å sideways from a site of Se, with 1 Se at 2.34 Å and 2 Sn at 2.84 Å. One Se lies 0.87 Å inwards and 0.81 Å sideways from a site of Se, with 1 Se at 2.34 Å and 2 Sn at 2.80 Å. A site of Sn is empty, and around it Se–Se is 4.76 Å, against 4.20 Å in the perfect sheet. Those two sites are 2.70 Å apart. Of the host's atoms, these have drawn together: Se–Sn from 3.37 to 2.74 Å (×2), Se–Sn from 3.37 to 2.78 Å (×2), Se–Sn from 3.37 to 2.82 Å (×2) and Se–Sn from 3.37 to 2.90 Å (×2). Of the host's atoms, these have drawn apart: Se–Sn from 2.82 to 3.28 Å (×2), Se–Sn from 2.82 to 3.35 Å (×2) and Se–Sn from 2.82 to 3.48 Å (×2). The sheet bends by 0.6 Å across the cell."}, {"higher_by_eV": {"HSE06": 0.08}, "net_spin_μB": 0, "structure": "One Se lies 0.11 Å inwards and 0.63 Å sideways from a site of Sn, with 2 Se at 2.34 and 2.39 Å. From it, that site's other neighbours are 1 Se at 3.53 Å. Of the host's atoms, these have drawn together: Se–Sn from 3.37 to 2.84 Å. The sheet bends by 0.2 Å across the cell."}]}, {"charge": -1, "method": "HSE06", "net_spin_μB": 1, "structure": "One Se lies 1.61 Å inwards and 0.37 Å sideways from a site of Sn, with 1 Se at 2.35 Å and 2 Sn at 2.82 Å. From it, that site's other neighbours are 2 Se at 3.46 Å. Of the host's atoms, these have drawn together: Se–Sn from 3.37 to 2.84 Å (×2). The sheet bends by 0.4 Å across the cell.", "Bader_charges_e": ["Se -0.40"], "holes_spread_over_the_cell": 1, "one_electron_levels_in_the_gap_eV": {"HSE06": [], "r²SCAN+rVV10 with spin–orbit coupling": []}, "charge_correction_eV": 0.47, "nearest_atoms": ["Se 0.00 -0.18 -0.34", "Se 0.00 1.08 -2.32", "Sn -1.97 -2.01 -1.21", "Sn 1.97 -2.01 -1.20", "Se -2.35 -2.00 1.44", "Se 2.35 -2.01 1.44", "Se -2.05 2.83 0.80", "Se 2.05 2.83 0.79", "Se 0.00 -4.06 -1.13", "Sn 2.30 2.65 -1.86", "Sn -2.30 2.66 -1.86", "Sn -4.14 0.14 1.30", "Sn 4.14 0.14 1.31"], "next_states_found": [{"higher_by_eV": {"HSE06": 0.05}, "net_spin_μB": 1, "structure": "One Se lies 0.88 Å outwards and 0.70 Å sideways from a site of Se, with 1 Se at 2.35 Å and 2 Sn at 2.84 and 2.88 Å. From it, that site's other neighbours are 1 Sn at 3.64 Å. One Se lies 1.08 Å inwards and 0.65 Å sideways from a site of Se, with 1 Se at 2.35 Å and 2 Sn at 2.76 and 2.83 Å. A site of Sn is empty, and around it Se–Se is 4.92 Å, against 4.20 Å in the perfect sheet. Those two sites are 2.70 Å apart. Of the host's atoms, these have drawn together: Se–Sn from 3.37 to 2.76 Å, Se–Sn from 3.37 to 2.90 Å and Se–Sn from 3.37 to 2.92 Å. The sheet bends by 0.3 Å across the cell."}, {"higher_by_eV": {"HSE06": 0.21}, "net_spin_μB": 1, "structure": "One Se lies 1.04 Å inwards and 0.72 Å sideways from a site of Sn, with 1 Se at 2.37 Å and 2 Sn at 2.81 and 2.85 Å. From it, that site's other neighbours are 2 Se at 3.17 and 3.63 Å. Of the host's atoms, these have drawn together: Se–Sn from 3.37 to 2.70 Å, Se–Sn from 3.37 to 2.90 Å and Se–Sn from 3.37 to 2.92 Å. Of the host's atoms, these have drawn apart: Se–Sn from 2.82 to 3.85 Å. The sheet bends by 0.2 Å across the cell."}]}, {"charge": -2, "method": "HSE06", "net_spin_μB": 0, "structure": "One Se lies 1.62 Å inwards and 0.38 Å sideways from a site of Sn, with 1 Se at 2.35 Å and 2 Sn at 2.81 Å. From it, that site's other neighbours are 2 Se at 3.46 Å. Of the host's atoms, these have drawn together: Se–Sn from 3.37 to 2.84 Å (×2). The sheet bends by 0.3 Å across the cell.", "Bader_charges_e": ["Se -0.41"], "one_electron_levels_in_the_gap_eV": {"HSE06": [], "r²SCAN+rVV10 with spin–orbit coupling": []}, "charge_correction_eV": 1.74, "nearest_atoms": ["Se 0.00 -0.19 -0.32", "Se 0.00 1.08 -2.29", "Sn -1.96 -1.99 -1.20", "Sn 1.96 -2.00 -1.20", "Se -2.36 -2.01 1.44", "Se 2.35 -2.01 1.44", "Se -2.05 2.82 0.82", "Se 2.05 2.82 0.83", "Se 0.00 -4.03 -1.10", "Sn 2.30 2.66 -1.82", "Sn -2.31 2.66 -1.82", "Sn 4.15 0.13 1.35", "Sn -4.15 0.13 1.35"], "next_states_found": [{"higher_by_eV": {"HSE06": 0.62}, "net_spin_μB": 0, "structure": "One Se lies 0.82 Å outwards and 1.27 Å sideways from a site of Sn, with 1 Se at 2.35 Å and 1 Sn at 2.66 Å. From it, that site's other neighbours are 2 Se at 3.85 and 3.93 Å. Of the host's atoms, these have drawn together: Se–Sn from 3.37 to 2.92 Å and Se–Sn from 3.37 to 2.93 Å. Of the host's atoms, these have drawn apart: Se–Sn from 2.82 to 3.74 Å. The sheet bends by 0.2 Å across the cell."}]}], "lowest_neutral_shapes_of_the_search": [{"method": "r²SCAN+rVV10, roughly, in the small cell", "above_the_lowest_eV": 0.0, "net_spin_μB": 0, "structure": "One Se lies 1.48 Å inwards and 0.39 Å sideways from a site of Sn, with 1 Se at 2.36 Å and 2 Sn at 2.77 and 2.86 Å. From it, that site's other neighbours are 2 Se at 3.42 and 3.58 Å. Of the host's atoms, these have drawn together: Se–Sn from 3.36 to 2.75 Å, Se–Sn from 3.36 to 2.76 Å (×3), Se–Sn from 3.36 to 2.86 Å and Se–Sn from 3.36 to 2.96 Å. Of the host's atoms, these have drawn apart: Se–Sn from 2.81 to 3.39 Å (×2). The sheet bends by 0.5 Å across the cell."}, {"method": "r²SCAN+rVV10, roughly, in the small cell", "above_the_lowest_eV": 0.37, "net_spin_μB": 0, "structure": "One Se lies 1.28 Å inwards and 0.64 Å sideways from a site of Sn, with 1 Se at 2.36 Å and 2 Sn at 2.76 and 2.89 Å. From it, that site's other neighbours are 2 Se at 3.62 Å. Of the host's atoms, these have drawn together: Se–Sn from 3.36 to 2.59 Å, Se–Sn from 3.36 to 2.85 Å (×2), Se–Sn from 3.36 to 2.86 Å, Se–Sn from 3.36 to 2.93 Å and Se–Sn from 3.36 to 2.95 Å. Of the host's atoms, these have drawn apart: Se–Sn from 2.81 to 3.41 Å (×2) and Se–Sn from 2.81 to 3.54 Å. The sheet bends by 0.3 Å across the cell."}, {"method": "r²SCAN+rVV10, roughly, in the small cell", "above_the_lowest_eV": 0.4, "net_spin_μB": 0, "structure": "One Se lies 0.14 Å inwards and 0.75 Å sideways from a site of Sn, with 2 Se at 2.33 and 2.46 Å. From it, that site's other neighbours are 1 Se at 3.55 Å. Of the host's atoms, these have drawn together: Se–Sn from 3.36 to 2.87 Å."}, {"method": "r²SCAN+rVV10, roughly, in the small cell", "above_the_lowest_eV": 0.48, "net_spin_μB": 0, "structure": "One Se lies 0.29 Å outwards and 0.42 Å sideways from a site of Sn, with 2 Se at 2.38 Å. From it, that site's other neighbours are 1 Se at 3.57 Å. The sheet bends by 0.1 Å across the cell."}], "the_same_neutral_atoms_as_another_defect": {"lower_by_eV": {"HSE06": 0.46, "r²SCAN+rVV10": 0.5}, "method": "HSE06", "net_spin_μB": 0, "structure": "One Se lies 1.36 Å beyond the sheet's outer plane of atoms, bridging two atoms, with 1 Se at 2.38 Å and 1 Sn at 2.58 Å. A site of Sn is empty, and around it Se–Se is 3.80, 4.09 and 4.32 Å, against 3.95 and 4.20 Å in the perfect sheet. Of the host's atoms, these have drawn together: Se–Sn from 3.37 to 2.93 Å. The sheet bends by 0.2 Å across the cell."}, "run_times": ["r²SCAN+rVV10 single point in our DFT code (48 atoms): 23 s on 4 vCPUs (AMD EPYC).", "r²SCAN+rVV10 rough relaxations of the search, up to eight in turn, in our DFT code, 14 runs (48 atoms): 104 to 1,868 s each on 4 vCPUs (AMD EPYC, Intel Xeon).", "relaxations with a learned potential, and not DFT (48 atoms): 5 s on one shared H100.", "relaxations with the learned potential PET-MAD, and not DFT (48 atoms): 83 s on 16 vCPUs (AMD EPYC).", "r²SCAN+rVV10 single point in our DFT code, 7 runs (100 atoms): 43 to 200 s each on 16 vCPUs (AMD EPYC, Intel Xeon).", "r²SCAN+rVV10 relaxation in our DFT code, 15 runs (100 atoms): 129 to 638 s each on 16 vCPUs (AMD EPYC, Intel Xeon).", "HSE06 single point in our DFT code (100 atoms): 12 s on one H200.", "HSE06 relaxation in our DFT code, 3 runs (100 atoms): 227 to 2,090 s each on 16 vCPUs (AMD EPYC, Intel Xeon).", "HSE06 relaxation in our DFT code, 18 runs (100 atoms): 13 to 31 s each on one H200.", "r²SCAN+rVV10 search for a lower electronic state in our DFT code, 7 runs (100 atoms): 146 to 401 s each on 16 vCPUs (AMD EPYC, Intel Xeon).", "HSE06 search for a lower electronic state in our DFT code, 4 runs (100 atoms): 32 to 43 s each on one H200.", "HSE06 search for a lower electronic state in our DFT code, 4 runs (100 atoms): 605 to 2,219 s each on 32 vCPUs (AMD EPYC, Intel Xeon).", "screened hybrid single point in our DFT code (100 atoms): 36 s on one H200.", "screened hybrid single point with a search for a lower electronic state in our DFT code (100 atoms): 49 s on one H100.", "rev-vdW-DF2 single point in our DFT code (100 atoms): 33 s on 16 vCPUs (AMD EPYC).", "rev-vdW-DF2 relaxation with a search for a lower electronic state in our DFT code, 5 runs (100 atoms): 142 to 379 s each on 16 vCPUs (Intel Xeon).", "r²SCAN+rVV10 spin–orbit single point in our DFT code (100 atoms): 15 s on one H200.", "r²SCAN+rVV10 spin–orbit single point with a search for a lower electronic state in our DFT code (100 atoms): 13 s on one H100.", "screened hybrid single point with a search for a lower electronic state in our DFT code (100 atoms): 6,050 s on 32 vCPUs (Intel Xeon).", "r²SCAN+rVV10 spin–orbit single point with a search for a lower electronic state in our DFT code, 4 runs (100 atoms): 12 to 34 s each on one H200.", "screened hybrid single point with a search for a lower electronic state in our DFT code, 3 runs (100 atoms): 48 to 107 s each on one H200."]}